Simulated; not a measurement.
{"formula": "NiRhB", "space_group": "C2/m", "property": "orbital make-up of the electronic states", "method": {"name": "r²SCAN, with Löwdin's projections of the states", "program": "our DFT code", "known_error": "In our tests on 61 crystals, our DFT code and VASP agreed within 0.05 eV on a centre and 1 point on a share nine times in ten, but another choice of orbitals often changes a share by 10 to 60% of itself, and typically moves a centre by 0.1 eV, or by 0.3 for an early metal's d and 0.7 for a metal's p."}, "notes": ["Our DFT code projects the states on free atoms' orbitals, made orthogonal by Löwdin's method, and our own script averages over energy, so counts and shares are approximate.", "A shell's centre is the mean energy of the middle 80% of its filled states, over all its element's atoms, and its marks are the means around their 10% and 90% points. Its count includes its share of the bonds, so a formally empty shell has one too.", "Energies are from the Fermi level, and states are counted down to −12 eV, or −17 for B 2p. A shell may have gaps between its marks, so its centre is a mean and needn't be a level. Weight in a distant band can pull a mark far out, and the centre too.", "Densities of states are of both spins, and are converged to about 5%, except beside narrow peaks and in dips. Those at the Fermi level are averaged over about 0.1 eV, so beside a steep edge they take in its tail.", "The rest of the states lies in shells that aren't named, such as most elements' outer s, or in no orbital, as between the atoms. Most metals' empty p shells aren't projected on, so their neighbours' counts and shares take in part of that weight."], "structure": {"cell": {"a": 8.38, "b": 2.917, "c": 5.926, "beta": 124.45}, "sites": [["Ni", "4i", 0.1828, 0, 0.092], ["Rh", "4i", 0.4271, 0, 0.6509], ["B", "4i", 0.1353, 0, 0.6733]], "relaxed_in": "r²SCAN", "starting_structure": "a calculated one from the Alexandria database"}, "values": {"filled_shells": {"Ni 3d": {"electrons_per_atom": 8.8, "centre_eV": -2.01, "lower_mark_eV": -4.4, "upper_mark_eV": -0.5}, "Rh 4d": {"electrons_per_atom": 8.2, "centre_eV": -3.21, "lower_mark_eV": -6.4, "upper_mark_eV": -0.6}, "B 2p": {"electrons_per_atom": 2.5, "centre_eV": -5.19, "lower_mark_eV": -8.3, "upper_mark_eV": -2.3}}, "states_at_the_fermi_level_per_eV_per_atom": 0.58, "mean_states_per_eV_per_atom_in_ranges_from_the_fermi_level": {"−1.5 to 0 eV": 1.33, "−0.3 to 0 eV": 0.77, "0 to 0.3 eV": 0.47, "0 to 1.5 eV": 0.38}, "shares_at_the_fermi_level_percent": {"Rh 4d": 45, "Ni 3d": 41, "B 2p": 8, "the rest": 6}, "states_at_the_fermi_level_per_eV_per_atom_of_its_element": {"Ni 3d": 0.7, "Rh 4d": 0.78, "B 2p": 0.14}}, "ground_state": {"method": "r²SCAN", "program": "our DFT code", "energy_above_hull_meV_per_atom": 42, "magnetic_order": "none"}, "notes_on_the_results": {"notes": ["Within 1.5 eV of the Fermi level the density of states, per eV and atom and averaged over about 0.1 eV, is highest (1.88) at −0.95 eV. It stays above half of that from −2.03 to −0.23 eV, which reaches beyond those 1.5 eV. Within 1.5 eV of the Fermi level it is lowest (0.22) at the upper end of that range."]}, "run_times": {"this_property": ["Our DFT code, r²SCAN single point with density of states (6 atoms, 14×14×14 k-mesh, 25×25×25 k-mesh for the density of states): 45 s on 16 vCPUs (AMD EPYC)."]}}